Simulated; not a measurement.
{"formula": "Mn5Fe3", "space_group": "Cmmm", "property": "surface energy and work function", "of": {"face": "(0 1 0)", "terminations": ["4 Mn, with MnFe3 at 1.95 Å beneath it as cut", "MnFe3, with 4 Mn at 1.95 Å beneath it as cut"]}, "method": {"name": "r²SCAN on a slab", "program": "dft", "known_error": "In our r²SCAN tests on four faces of Fe and Ni, work functions were 0.25 to 1.0 eV too low, and Fe's mean surface energy matched measurement; other magnets' are untested."}, "notes": ["The slab was started in the crystal's magnetic order, and no other was tried at the face.", "The surface stress is rough: in our test on one face of a metal, it went from 0.8 to 1.9 N/m with the mesh and the thickness.", "The moments are sizes, for each element's outermost atoms, however deep those lie. Each is within a sphere whose radius is about 0.4 of its atom's shortest bond, so a change in that bond at the face changes the value by that alone.", "The cut breaks 46.3 Mn–Fe (2.61 to 2.75 Å) and 15.4 Mn–Mn (2.57 to 2.71 Å) bonds per nm², for the two new faces together.", "The slab's two sides differ, so its energy and stress are their means, and any pair of numbers is in the order of the terminations.", "The slab is bare and stoichiometric. A learned potential (PET-OMat) chose its cut and starting positions, from which r²SCAN relaxed it, with its middle held. A reconstruction may have been missed, and no other thickness was tried.", "The remaining notes are on the crystal's structure and ground state.", "r²SCAN puts the magnetic metals Cr, Fe and Co too low in energy beside many of their compounds, so one that has been made can seem unstable, most of all where that element is among its competing phases.", "r²SCAN can give a metal moments that are too large, or that the real one lacks, and can choose the wrong order.", "r²SCAN's large moments on Mn made several metals' volumes over 5% too large in our tests."], "values": {"mean_surface_energy_J_per_m2": 2.21, "work_function_eV": [4.62, 4.45], "mean_tensile_surface_stress_averaged_over_directions_N_per_m": -0.2, "outer_atoms_move_out_from_slab_middle_A": [{"Mn": -0.01}, {"Mn": 0.21, "Fe": -0.03}], "moment_within_spheres_of_topmost_atoms_μB": [{"Mn": 3.73, "Fe": {"least": 2.24, "greatest": 2.56}}, {"Mn": 4.01, "Fe": 2.85}], "their_moment_within_spheres_in_the_crystal_μB": [{"Mn": {"least": 3.12, "greatest": 3.67}, "Fe": 2.41}, {"Mn": 3.23, "Fe": 2.41}]}, "structure": {"cell": {"a": 7.511, "b": 7.818, "c": 3.449}, "sites": [["Mn", "2a", 0, 0, 0], ["Mn", "4e", 0.25, 0.25, 0], ["Mn", "4j", 0, 0.2441, 0.5], ["Fe", "2b", 0.5, 0, 0], ["Fe", "4h", 0.2629, 0, 0.5]], "relaxed_in": "r²SCAN", "starting_structure": "a calculated one from the Alexandria database", "slab": {"atoms": 24, "thickness_A": 11.7, "surface_cell": {"a": 3.45, "b": 7.51, "gamma": 90.0}}}, "ground_state": {"method": "r²SCAN", "program": "dft", "energy_above_hull_meV_per_atom": 71, "magnetic_order": "ferrimagnetic"}, "run_times": {"this_property": ["The learned potential PET-OMat, first guess at the structure, which DFT may not use (8 atoms): 12 s on 4 vCPUs (AMD EPYC).", "The learned potential PET-OMat, screening and relaxations of candidate slabs, 3 runs (at most 96 atoms): from 37 s (1 face) to 2.6 min (12 faces) on 16 vCPUs (AMD EPYC), summing to 3.9 min.", "r²SCAN relaxation in a fixed cell, 4 runs (spin-polarised, cell with vacuum): from 66 s (24 atoms, 55 k-points, 5 steps) to 4.0 min (48 atoms, 35 k-points, 6 steps) on 16 vCPUs (AMD EPYC), summing to 8.9 min.", "r²SCAN single point, 7 runs (spin-polarised): from 33 s (8 atoms, 1,920 k-points) to 5.0 min (48 atoms, 70 k-points, cell with vacuum) on 16 vCPUs (AMD EPYC), summing to 12 min.", "Together these used 6.7 vCPU-hours.", "These runs were for 4 cuts of its faces together."]}}